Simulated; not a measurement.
{"series": "Wet etching by water, with 2 further water molecules: MH–H with two M′H₃ groups", "what_changes": "the elements M and M′", "about": "These values are gathered from the members' own records, and the series may have further members that aren't given here. A pair of members is compared in the methods that have both. The methods disagree on it if two put it in opposite orders, each by more than any stated margin, and it's otherwise too close to tell if one is within that margin. Signs are counted likewise. A percentage is null where the mean size is within the margin. Agreement between methods doesn't show that they're right.", "quantities": [{"quantity": "the free-energy barrier at 25 °C, in kJ/mol, as the largest rise from the separate reactants, their complex or an intermediate", "methods_and_checks": ["Each cluster is a free molecule, whose name gives the bond that breaks after a dash, or as atoms 1 and 2 of its SMILES, and one step's rate isn't a film's etch rate. The functionals' values are def2-TZVPD single points by PySCF 2.15.1, in SMD water unless another continuum is named, on B3LYP-D4's structures, which a learned potential proposed, and with B3LYP-D4's vibrations. Any CCSD(T) is Psi4 1.11's DLPNO, with MP2's correction to the basis limit and ωB97M-V's solvation. The separate reactants are the cluster alone, and the etchant with its waters, each at 1 mol/L but for water, which is pure. Every method's barrier is along the path whose top is the lowest found by ωB97M-V, though it may start from a minimum beside that path, and every method's highest free energy is on that same path, which needn't be the lowest by the other methods. These calculations missed their check against measurements. ωB97M-V's barriers are 13 kJ/mol (17%) off on average for molecules in water, and order 49 of 53 clearly different pairs rightly, but its differences are about as far off as the measured ones are large. Against films' etch rates it's 27 kJ/mol (30%) off for Si, Ge and their compounds, and 44 (54%) too low for metals' oxides. It orders only 24 of 35 clear pairs of films rightly, and wrongly makes nitride faster than silica in dilute HF, and Ge slower than Si in H₂O₂."], "members": [{"member": "SiH(SiH₃)₂–H", "note": "Direct.", "ωB97M-V": 145.8, "PBE0-D3(BJ)": 130.4, "r²SCAN-D4": 119.9, "LC-ωPBE-D3(BJ)": 148.6, "CCSD(T)": 159.7, "ωB97M-V in C-PCM": 151.7}, {"member": "GeH(GeH₃)₂–H", "note": "Direct.", "ωB97M-V": 214.8, "PBE0-D3(BJ)": 209.8, "r²SCAN-D4": 203.9, "LC-ωPBE-D3(BJ)": 217.1, "ωB97M-V in C-PCM": 262.2}], "agreement": {"margin": 4.0, "all methods": {"on_each_member's_sign": {"agree": 2, "disagree": 0}, "on_each_pair's_order": {"agree": 1, "disagree": 0}}, "PBE0-D3(BJ) against ωB97M-V": {"on_each_member's_sign": {"agree": 2, "disagree": 0}, "on_each_pair's_order": {"agree": 1, "disagree": 0}, "mean_difference": -10.2, "mean_absolute_difference_as_percent_of_the_mean_size": 5.7, "mean_absolute_difference_in_changes_between_members_as_percent_of_their_mean_size": 15.1}, "r²SCAN-D4 against ωB97M-V": {"on_each_member's_sign": {"agree": 2, "disagree": 0}, "on_each_pair's_order": {"agree": 1, "disagree": 0}, "mean_difference": -18.4, "mean_absolute_difference_as_percent_of_the_mean_size": 10.2, "mean_absolute_difference_in_changes_between_members_as_percent_of_their_mean_size": 21.7}, "LC-ωPBE-D3(BJ) against ωB97M-V": {"on_each_member's_sign": {"agree": 2, "disagree": 0}, "on_each_pair's_order": {"agree": 1, "disagree": 0}, "mean_difference": 2.55, "mean_absolute_difference_as_percent_of_the_mean_size": 1.4, "mean_absolute_difference_in_changes_between_members_as_percent_of_their_mean_size": 0.7}, "ωB97M-V in C-PCM against ωB97M-V": {"on_each_member's_sign": {"agree": 2, "disagree": 0}, "on_each_pair's_order": {"agree": 1, "disagree": 0}, "mean_difference": 26.6, "mean_absolute_difference_as_percent_of_the_mean_size": 14.8, "mean_absolute_difference_in_changes_between_members_as_percent_of_their_mean_size": 60.1}}}, {"quantity": "the path's highest free energy above the separate reactants at 25 °C, in kJ/mol", "methods_and_checks": ["Each cluster is a free molecule, whose name gives the bond that breaks after a dash, or as atoms 1 and 2 of its SMILES, and one step's rate isn't a film's etch rate. The functionals' values are def2-TZVPD single points by PySCF 2.15.1, in SMD water unless another continuum is named, on B3LYP-D4's structures, which a learned potential proposed, and with B3LYP-D4's vibrations. Any CCSD(T) is Psi4 1.11's DLPNO, with MP2's correction to the basis limit and ωB97M-V's solvation. The separate reactants are the cluster alone, and the etchant with its waters, each at 1 mol/L but for water, which is pure. Every method's barrier is along the path whose top is the lowest found by ωB97M-V, though it may start from a minimum beside that path, and every method's highest free energy is on that same path, which needn't be the lowest by the other methods. These calculations missed their check against measurements. ωB97M-V's barriers are 13 kJ/mol (17%) off on average for molecules in water, and order 49 of 53 clearly different pairs rightly, but its differences are about as far off as the measured ones are large. Against films' etch rates it's 27 kJ/mol (30%) off for Si, Ge and their compounds, and 44 (54%) too low for metals' oxides. It orders only 24 of 35 clear pairs of films rightly, and wrongly makes nitride faster than silica in dilute HF, and Ge slower than Si in H₂O₂."], "members": [{"member": "SiH(SiH₃)₂–H", "ωB97M-V": 145.8, "PBE0-D3(BJ)": 130.4, "r²SCAN-D4": 119.9, "LC-ωPBE-D3(BJ)": 148.6, "CCSD(T)": 159.7, "ωB97M-V in C-PCM": 151.7}, {"member": "GeH(GeH₃)₂–H", "ωB97M-V": 214.8, "PBE0-D3(BJ)": 209.8, "r²SCAN-D4": 203.9, "LC-ωPBE-D3(BJ)": 217.1, "ωB97M-V in C-PCM": 262.2}], "agreement": {"margin": 4.0, "all methods": {"on_each_member's_sign": {"agree": 2, "disagree": 0}, "on_each_pair's_order": {"agree": 1, "disagree": 0}}, "PBE0-D3(BJ) against ωB97M-V": {"on_each_member's_sign": {"agree": 2, "disagree": 0}, "on_each_pair's_order": {"agree": 1, "disagree": 0}, "mean_difference": -10.2, "mean_absolute_difference_as_percent_of_the_mean_size": 5.7, "mean_absolute_difference_in_changes_between_members_as_percent_of_their_mean_size": 15.1}, "r²SCAN-D4 against ωB97M-V": {"on_each_member's_sign": {"agree": 2, "disagree": 0}, "on_each_pair's_order": {"agree": 1, "disagree": 0}, "mean_difference": -18.4, "mean_absolute_difference_as_percent_of_the_mean_size": 10.2, "mean_absolute_difference_in_changes_between_members_as_percent_of_their_mean_size": 21.7}, "LC-ωPBE-D3(BJ) against ωB97M-V": {"on_each_member's_sign": {"agree": 2, "disagree": 0}, "on_each_pair's_order": {"agree": 1, "disagree": 0}, "mean_difference": 2.55, "mean_absolute_difference_as_percent_of_the_mean_size": 1.4, "mean_absolute_difference_in_changes_between_members_as_percent_of_their_mean_size": 0.7}, "ωB97M-V in C-PCM against ωB97M-V": {"on_each_member's_sign": {"agree": 2, "disagree": 0}, "on_each_pair's_order": {"agree": 1, "disagree": 0}, "mean_difference": 26.6, "mean_absolute_difference_as_percent_of_the_mean_size": 14.8, "mean_absolute_difference_in_changes_between_members_as_percent_of_their_mean_size": 60.1}}}, {"quantity": "the free energy of the whole reaction with the neutral reagent, between separate molecules with no explicit water at 25 °C, in kJ/mol", "methods_and_checks": ["Each cluster is a free molecule, whose name gives the bond that breaks after a dash, or as atoms 1 and 2 of its SMILES, and one step's rate isn't a film's etch rate. The functionals' values are def2-TZVPD single points by PySCF 2.15.1, in SMD water unless another continuum is named, on B3LYP-D4's structures, which a learned potential proposed, and with B3LYP-D4's vibrations. Any CCSD(T) is Psi4 1.11's DLPNO, with MP2's correction to the basis limit and ωB97M-V's solvation. The separate reactants are the cluster alone, and the etchant with its waters, each at 1 mol/L but for water, which is pure.", "Against eight measured equilibria, ωB97M-V's net reactions are 28 kJ/mol (109%) too favourable for the four in which HF replaces a borate's OH, and 6 (47%) off on average for the rest."], "members": [{"member": "SiH(SiH₃)₂–H", "ωB97M-V": -41.3, "PBE0-D3(BJ)": -34.7, "r²SCAN-D4": -45.9, "LC-ωPBE-D3(BJ)": -37.4, "CCSD(T)": -39.3, "ωB97M-V in C-PCM": -48.6}, {"member": "GeH(GeH₃)₂–H", "ωB97M-V": 6.4, "PBE0-D3(BJ)": 11.6, "r²SCAN-D4": 1.1, "LC-ωPBE-D3(BJ)": 10.6, "CCSD(T)": 9.6, "ωB97M-V in C-PCM": 5.1}], "agreement": {"margin": 4.0, "all methods": {"on_each_member's_sign": {"agree": 1, "disagree": 0, "too_close_to_tell": 1}, "on_each_pair's_order": {"agree": 1, "disagree": 0}}, "PBE0-D3(BJ) against ωB97M-V": {"on_each_member's_sign": {"agree": 2, "disagree": 0}, "on_each_pair's_order": {"agree": 1, "disagree": 0}, "mean_difference": 5.9, "mean_absolute_difference_as_percent_of_the_mean_size": 24.7, "mean_absolute_difference_in_changes_between_members_as_percent_of_their_mean_size": 2.9}, "r²SCAN-D4 against ωB97M-V": {"on_each_member's_sign": {"agree": 1, "disagree": 0, "too_close_to_tell": 1}, "on_each_pair's_order": {"agree": 1, "disagree": 0}, "mean_difference": -4.95, "mean_absolute_difference_as_percent_of_the_mean_size": 20.8, "mean_absolute_difference_in_changes_between_members_as_percent_of_their_mean_size": 1.5}, "LC-ωPBE-D3(BJ) against ωB97M-V": {"on_each_member's_sign": {"agree": 2, "disagree": 0}, "on_each_pair's_order": {"agree": 1, "disagree": 0}, "mean_difference": 4.05, "mean_absolute_difference_as_percent_of_the_mean_size": 17.0, "mean_absolute_difference_in_changes_between_members_as_percent_of_their_mean_size": 0.6}, "CCSD(T) against ωB97M-V": {"on_each_member's_sign": {"agree": 2, "disagree": 0}, "on_each_pair's_order": {"agree": 1, "disagree": 0}, "mean_difference": 2.6, "mean_absolute_difference_as_percent_of_the_mean_size": 10.9, "mean_absolute_difference_in_changes_between_members_as_percent_of_their_mean_size": 2.5}, "ωB97M-V in C-PCM against ωB97M-V": {"on_each_member's_sign": {"agree": 2, "disagree": 0}, "on_each_pair's_order": {"agree": 1, "disagree": 0}, "mean_difference": -4.3, "mean_absolute_difference_as_percent_of_the_mean_size": 18.0, "mean_absolute_difference_in_changes_between_members_as_percent_of_their_mean_size": 12.6}}}]}